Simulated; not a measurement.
{"material": "amorphous SiO₂/largely crystalline HfO₂ with an oxide layer of 50% Cs and 50% Tl", "family": "dipole layers between amorphous silica and largely crystalline hafnia", "design": {"dopant": "Tl", "codopant": "Cs", "share": 50}, "added_cations_1e14_per_cm2": {"Cs": 3.63, "Tl": 3.63}, "method": "Learned potentials made this structure. NEP89 quenched the two films, and PET-MAD relaxed them, and then, with every mass set to 25 u, melted the middle of the stack at 5000 K, held it at 3200 K for 4.5 ps, cooled it to 1400 K in 9 ps and then to 100 K, and relaxed it. r²SCAN at 500 eV (PAW, Γ point, dipole correction) then relaxed it for up to 12 steps, towards 0.12 eV/Å. Atoms tagged 0 stayed where the potentials put them, and those tagged 2 moved as one body. The undoped stacks' and crystalline oxides' values were calculated beforehand in the DFT code, with the same PAW files. A threshold shift is the vacuum step of a blank, which is the same stack with a layer of HfO₂, less this stack's.", "check_against_measurements": "This method missed its check: for six elements, differences between mean shifts were 0.32 V off, where 0.25 was allowed and predicting no change gives 0.44. That supports a large change's direction, and not its size. The other quantities are unchecked. No measured shift was compared for Cs. No measured shift was compared for Tl.", "limits": "There is no silicon channel, gate metal or fixed charge, and the layer was put at the interface by hand. The potentials have no explicit long-range electrostatics. PET-MAD's energies favour large dipoles more than r²SCAN's do, so it probably exaggerates differences between layers. The slab's free faces can set its gap. The melt's height is fixed by an assumed volume for each oxide, which the added thickness mostly repeats.", "note": "This is one small glass. Its step scatters from glass to glass by 0.6 to 1.2 V, depending on the layer, so only the mean of many is a prediction. A state's shares are as the DFT code divides it among the atoms, and another division would give other shares.", "zero_of_the_shifts": "The blank only adds HfO₂ to HfO₂, which should shift nothing, yet its vacuum step lies 0.26 ± 0.05 V from that of the stack with no layer, for an unknown cause. So the zero of these shifts is unsure by about that much, and those from the blank were mostly more negative than the measured ones.", "threshold_shift_of_all_cells_V": {"mean": -1.722, "standard_error": 0.103, "cells": 122, "mean_from_the_stack_with_no_layer": -1.457}, "r2SCAN": {"vacuum_step_hafnia_less_silica_eV": 2.267, "slab_gap_eV": 1.022, "highest_filled_state_shares": {"O": 0.64, "Si": 0.0, "Hf": 0.03, "Tl": 0.31, "Cs": 0.01}, "lowest_empty_state_shares": {"O": 0.43, "Si": 0.05, "Hf": 0.0, "Tl": 0.52, "Cs": 0.0}, "threshold_shift_V": -3.963, "largest_force_left_eV_per_angstrom": 0.054, "dopants": {"Cs": {"effective_coordination_number": 4.11, "oxygen_bond_angstrom": 3.042, "share_of_its_oxygens_on_Si": 0.25, "share_of_its_oxygens_on_Hf": 0.75}, "Tl": {"effective_coordination_number": 5.01, "oxygen_bond_angstrom": 2.692, "share_of_its_oxygens_on_Si": 0.5, "share_of_its_oxygens_on_Hf": 0.5}}, "Si_O_Si_bridges": 47, "oxygens_on_one_Si": 2, "O_O_bonds": 0}, "structure_from_the_learned_potentials": {"cell_angstrom": [10.5, 10.5, 30.0], "elements": "O O O O O Si Si O O O O O O O Si O O Si O O O Si Si Si Si O O Si O O O Si O Si O O O O O O O Si O O O Si O Si O O Si Si O O Si O Si O O Si Si O O O Si O Si O O Si O Si O O O O Hf Hf O Hf Hf O O O O O O O O Hf O O Hf Hf O Hf O Hf Hf O O O Hf O Hf Hf O Hf O Hf O O O O Hf O Hf Hf O Hf O Hf O Hf O O O O O O O O O O O O O O O Hf Hf Hf O O O Tl Tl Cs Tl Cs O O Tl O Cs Cs", "tags": "000100001100000111100001011101001111100100100110101111101101001110011110211212212211111222212122211111211222112122121222111211122212112221212112111111111111", "positions_angstrom": [[8.595, 2.858, 5.316], [7.49, 2.323, 7.626], [4.572, 2.184, 7.91], [4.386, 6.2, 12.122], [8.938, 7.068, 8.567], [7.246, 3.088, 6.217], [4.482, 1.883, 6.321], [7.182, 4.684, 6.5], [7.887, 2.999, 11.831], [5.019, 10.427, 9.326], [0.291, 10.341, 7.98], [3.583, 8.041, 5.864], [9.866, 8.601, 6.274], [5.073, 6.066, 6.428], [10.054, 2.414, 5.918], [9.984, 4.61, 11.674], [1.919, 5.274, 12.086], [5.036, 1.533, 9.316], [3.915, 1.992, 10.415], [5.875, 2.416, 5.637], [7.478, 7.368, 6.466], [3.532, 6.531, 6.468], [8.811, 2.454, 8.548], [4.704, 7.838, 11.965], [6.568, 6.095, 7.003], [8.856, 3.751, 9.463], [0.242, 7.229, 11.647], [4.093, 2.027, 12.048], [2.935, 6.519, 7.989], [3.409, 4.812, 10.028], [10.207, 0.818, 5.58], [3.209, 9.513, 6.452], [3.873, 3.589, 12.401], [0.08, 8.218, 12.954], [2.599, 9.977, 10.523], [3.018, 0.941, 12.651], [9.092, 1.186, 9.466], [2.65, 5.409, 5.654], [6.499, 6.269, 8.624], [6.444, 1.995, 9.97], [4.184, 0.282, 6.076], [2.167, 3.931, 6.195], [0.956, 5.643, 9.676], [8.343, 9.506, 8.093], [10.048, 2.59, 7.528], [7.686, 6.795, 9.632], [5.627, 1.644, 12.436], [9.527, 10.202, 8.99], [7.793, 5.629, 10.788], [0.786, 3.398, 5.492], [3.436, 4.988, 11.672], [2.52, 9.907, 12.175], [9.672, 9.486, 10.41], [4.396, 8.101, 10.321], [0.62, 5.725, 11.282], [2.064, 4.099, 7.83], [3.789, 9.375, 9.543], [3.486, 8.73, 12.68], [1.741, 9.798, 5.856], [8.581, 4.222, 10.972], [8.673, 8.107, 7.298], [3.147, 9.31, 8.054], [0.315, 7.447, 14.31], [6.06, 8.168, 12.642], [8.335, 9.231, 11.39], [3.262, 2.797, 5.791], [2.335, 5.307, 8.9], [7.501, 8.166, 10.471], [7.646, 0.208, 11.613], [6.962, 1.661, 11.489], [9.015, 8.749, 12.784], [0.245, 10.005, 6.39], [3.893, 2.803, 24.617], [2.716, 2.488, 20.068], [10.184, 2.951, 21.068], [1.451, 2.802, 24.678], [9.374, 1.21, 20.455], [2.6, 4.552, 24.252], [9.101, 8.051, 22.663], [1.008, 6.298, 18.794], [0.012, 6.301, 23.153], [9.141, 9.807, 24.614], [4.846, 4.474, 18.813], [2.077, 7.51, 19.905], [7.056, 6.276, 17.445], [5.061, 9.799, 21.092], [1.885, 4.541, 14.689], [9.141, 2.806, 24.616], [6.699, 2.804, 24.671], [2.599, 1.051, 24.251], [6.38, 1.054, 22.853], [10.411, 1.54, 18.816], [7.846, 4.553, 24.245], [3.787, 4.382, 20.504], [1.451, 9.8, 24.676], [0.014, 2.803, 23.148], [9.103, 1.06, 22.66], [1.288, 3.056, 18.675], [4.077, 0.984, 20.385], [7.787, 6.384, 20.963], [7.249, 3.176, 17.157], [1.428, 4.69, 17.355], [2.6, 8.05, 24.254], [2.937, 10.022, 19.669], [8.34, 4.775, 17.449], [5.262, 6.304, 23.143], [6.376, 4.554, 22.854], [7.847, 8.053, 24.246], [2.0, 4.813, 19.826], [0.866, 5.818, 15.652], [3.853, 1.054, 22.666], [1.604, 7.15, 17.008], [6.7, 6.304, 24.669], [3.893, 9.806, 24.623], [9.049, 7.961, 20.464], [3.851, 8.058, 22.667], [3.787, 8.264, 20.398], [7.85, 1.054, 24.243], [1.128, 1.053, 22.862], [0.015, 9.801, 23.147], [10.334, 6.245, 21.001], [9.028, 4.733, 20.634], [2.049, 2.022, 17.19], [5.262, 2.803, 23.145], [9.926, 4.506, 18.794], [9.452, 5.177, 15.831], [5.072, 1.303, 18.701], [1.126, 4.554, 22.866], [1.453, 6.301, 24.684], [3.896, 6.304, 24.62], [9.78, 7.33, 18.707], [6.701, 9.804, 24.671], [4.868, 6.274, 20.944], [4.784, 7.717, 18.752], [9.098, 4.56, 22.661], [3.849, 4.558, 22.664], [9.141, 6.303, 24.625], [7.658, 1.865, 19.929], [1.128, 8.048, 22.865], [6.257, 2.867, 18.907], [5.262, 9.804, 23.148], [6.417, 6.608, 19.399], [5.153, 2.841, 20.983], [6.378, 8.055, 22.855], [9.958, 9.79, 20.901], [1.403, 2.084, 9.743], [4.098, 6.226, 16.939], [6.825, 5.773, 14.08], [3.516, 3.255, 15.857], [4.538, 9.99, 16.67], [7.4, 8.362, 19.46], [1.033, 9.58, 12.724], [1.199, 10.042, 18.019], [7.401, 4.59, 19.413], [8.593, 8.617, 16.545], [0.036, 2.211, 14.953]]}, "structure_after_r2SCAN": {"cell_angstrom": [10.5, 10.5, 30.0], "elements": "O O O O O Si Si O O O O O O O Si O O Si O O O Si Si Si Si O O Si O O O Si O Si O O O O O O O Si O O O Si O Si O O Si Si O O Si O Si O O Si Si O O O Si O Si O O Si O Si O O O O Hf Hf O Hf Hf O O O O O O O O Hf O O Hf Hf O Hf O Hf Hf O O O Hf O Hf Hf O Hf O Hf O O O O Hf O Hf Hf O Hf O Hf O Hf O O O O O O O O O O O O O O O Hf Hf Hf O O O Tl Tl Cs Tl Cs O O Tl O Cs Cs", "tags": "000100001100000111100001011101001111100100100110101111101101001110011110211212212211111222212122211111211222112122121222111211122212112221212112111111111111", "positions_angstrom": [[8.595, 2.858, 5.316], [7.49, 2.323, 7.626], [4.572, 2.184, 7.91], [4.481, 6.277, 12.094], [8.938, 7.068, 8.567], [7.246, 3.088, 6.217], [4.482, 1.883, 6.321], [7.182, 4.684, 6.5], [7.922, 3.025, 11.804], [5.016, 10.471, 9.329], [0.291, 10.341, 7.98], [3.583, 8.041, 5.864], [9.866, 8.601, 6.274], [5.073, 6.066, 6.428], [10.054, 2.414, 5.918], [10.038, 4.633, 11.639], [1.968, 5.421, 12.085], [5.02, 1.577, 9.337], [3.906, 2.055, 10.421], [5.875, 2.416, 5.637], [7.478, 7.368, 6.466], [3.532, 6.531, 6.468], [8.811, 2.454, 8.548], [4.726, 7.922, 11.911], [6.568, 6.095, 7.003], [8.862, 3.759, 9.454], [0.186, 7.282, 11.664], [4.096, 2.107, 12.061], [2.935, 6.519, 7.989], [3.419, 4.861, 10.035], [10.207, 0.818, 5.58], [3.209, 9.513, 6.452], [3.833, 3.659, 12.396], [0.038, 8.361, 12.919], [2.607, 10.053, 10.492], [3.037, 0.987, 12.621], [9.09, 1.189, 9.455], [2.65, 5.409, 5.654], [6.499, 6.269, 8.624], [6.434, 2.056, 9.96], [4.184, 0.282, 6.076], [2.167, 3.931, 6.195], [0.972, 5.689, 9.683], [8.343, 9.506, 8.093], [10.048, 2.59, 7.528], [7.686, 6.799, 9.628], [5.632, 1.745, 12.43], [9.527, 10.202, 8.99], [7.828, 5.653, 10.784], [0.786, 3.398, 5.492], [3.477, 5.088, 11.686], [2.522, 9.96, 12.149], [9.595, 9.491, 10.409], [4.37, 8.125, 10.271], [0.642, 5.805, 11.301], [2.064, 4.099, 7.83], [3.785, 9.423, 9.536], [3.47, 8.756, 12.619], [1.741, 9.798, 5.856], [8.618, 4.252, 10.971], [8.673, 8.107, 7.298], [3.147, 9.31, 8.054], [0.335, 7.755, 14.319], [6.093, 8.416, 12.474], [8.21, 9.247, 11.389], [3.262, 2.797, 5.791], [2.335, 5.307, 8.9], [7.454, 8.187, 10.391], [7.6, 0.261, 11.572], [6.956, 1.724, 11.481], [8.949, 8.807, 12.758], [0.245, 10.005, 6.39], [3.995, 3.689, 24.853], [2.803, 3.366, 20.41], [10.27, 3.83, 21.283], [1.554, 3.688, 24.914], [9.458, 2.081, 20.696], [2.703, 5.437, 24.488], [9.203, 8.937, 22.9], [1.096, 7.147, 18.96], [0.115, 7.187, 23.39], [9.244, 10.692, 24.85], [4.987, 5.378, 19.079], [2.216, 8.376, 19.998], [7.195, 7.07, 17.677], [5.163, 10.662, 21.314], [1.886, 5.07, 14.84], [9.243, 3.692, 24.852], [6.802, 3.689, 24.907], [2.702, 1.937, 24.487], [6.483, 1.94, 23.089], [10.444, 2.459, 19.015], [7.949, 5.439, 24.481], [3.883, 5.253, 20.757], [1.554, 10.686, 24.912], [0.116, 3.689, 23.384], [9.206, 1.946, 22.896], [1.431, 3.868, 18.968], [4.155, 1.833, 20.665], [7.88, 7.219, 21.188], [7.352, 3.935, 17.43], [1.548, 5.4, 17.552], [2.702, 8.936, 24.49], [3.005, 10.875, 19.971], [8.427, 5.539, 17.733], [5.364, 7.19, 23.38], [6.479, 5.44, 23.09], [7.95, 8.938, 24.482], [2.128, 5.688, 20.009], [0.931, 6.368, 15.852], [3.955, 1.94, 22.902], [1.616, 7.866, 17.102], [6.803, 7.19, 24.905], [3.996, 10.692, 24.859], [9.12, 8.826, 20.723], [3.954, 8.943, 22.903], [3.905, 9.105, 20.646], [7.952, 1.94, 24.479], [1.231, 1.938, 23.098], [0.118, 10.687, 23.383], [10.438, 7.145, 21.227], [9.168, 5.616, 20.885], [2.246, 2.797, 17.541], [5.365, 3.689, 23.381], [10.05, 5.455, 19.021], [9.526, 5.736, 16.063], [5.106, 2.158, 18.943], [1.229, 5.44, 23.102], [1.556, 7.187, 24.92], [3.998, 7.19, 24.856], [9.944, 8.329, 18.962], [6.803, 10.69, 24.908], [4.965, 7.153, 21.184], [4.9, 8.557, 18.979], [9.2, 5.445, 22.897], [3.952, 5.443, 22.9], [9.244, 7.188, 24.861], [7.708, 2.558, 20.136], [1.231, 8.934, 23.101], [6.337, 3.668, 19.199], [5.364, 10.69, 23.384], [6.499, 7.394, 19.65], [5.273, 3.71, 21.2], [6.48, 8.94, 23.091], [10.068, 10.664, 21.082], [1.279, 2.156, 10.19], [4.196, 7.009, 17.198], [7.032, 6.395, 14.462], [3.588, 3.937, 16.034], [4.234, 10.859, 17.073], [7.469, 9.176, 19.696], [1.0, 9.696, 12.59], [1.119, 10.624, 18.549], [7.535, 5.362, 19.681], [8.313, 9.685, 17.086], [-0.095, 2.755, 15.823]]}, "run_times": ["melt and quench of 2 cells with the learned potential PET-MAD, 64 runs (156 atoms): 1,880 to 4,487 s each on 4 vCPUs (AMD EPYC, Intel Xeon).", "r²SCAN relaxation, 124 runs (156 atoms): 123 to 1,184 s each on 16 vCPUs (AMD EPYC, Intel Xeon).", "HSE06 single point, 4 runs (156 atoms): 455 to 1,571 s each on 16 vCPUs (AMD EPYC, Intel Xeon)."]}